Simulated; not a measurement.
{"formula": "YMo6S8", "space_group": "R-3", "property": "surface energy and work function", "of": {"face": "(1 1 -2 0)", "termination": "half a plane of S, with half a plane of S at 1.11 Å and Mo at 1.33 Å beneath it as cut"}, "method": {"name": "r²SCAN on a slab", "program": "dft", "known_error": "In our r²SCAN tests, work functions were 0.2 eV too low on average and up to 0.7 (37 faces of 16 crystals), and five elements' mean surface energies within 21% of measurement; compounds' are untested."}, "notes": ["The surface stress is rough: in our test on one face of a metal, it went from 0.8 to 1.9 N/m with the mesh and the thickness.", "The cut isn't flat, but goes round some atoms.", "The cut breaks 6.7 Mo–S (2.59 Å), 6.7 Y–S (3.00 Å) and 3.3 Mo–Mo (3.21 Å) bonds per nm², for the two new faces together.", "The slab is bare and stoichiometric. A learned potential (PET-OMat) chose its cut and starting positions, from which r²SCAN relaxed it. A reconstruction may have been missed, and no other thickness was tried."], "values": {"surface_energy_J_per_m2": 0.57, "work_function_eV": 5.23, "tensile_surface_stress_averaged_over_directions_N_per_m": 1.1, "outer_atoms_move_out_from_slab_middle_A": {"S": 0.07}}, "structure": {"cell": {"a": 9.141, "c": 11.316}, "sites": [["Y", "3a", 0, 0, 0], ["Mo", "18f", 0.0177, 0.1753, 0.4023], ["S", "6c", 0, 0, 0.2382], ["S", "18f", 0.0013, 0.622, 0.7488]], "relaxed_in": "r²SCAN", "starting_structure": "a calculated one from the Materials Project", "slab": {"atoms": 45, "thickness_A": 13.7, "surface_cell": {"a": 6.49, "b": 9.21, "gamma": 89.4}}}, "ground_state": {"method": "r²SCAN", "program": "dft", "energy_above_hull_meV_per_atom": 0, "magnetic_order": "none"}, "notes_on_the_results": {"notes": ["The remaining notes are on the crystal's structure and ground state.", "The ground state's Fermi level lies about 0.2 eV below a gap of about 1.1 eV, with 1 hole between them for every 15 atoms."]}, "run_times": {"this_property": ["The learned potential PET-OMat, first guess at the structure, which DFT may not use (15 atoms): 10 s on 4 vCPUs (AMD EPYC).", "The learned potential PET-OMat, screening and relaxations of candidate slabs, 3 runs (at most 112 atoms): from 88 s (1 face) to 5.0 min (15 faces) on 16 vCPUs, summing to 8.0 min.", "r²SCAN relaxation in a fixed cell, 3 runs (cell with vacuum): from 77 s (45 atoms, 24 k-points, 6 steps) to 1.7 min (60 atoms, 18 k-points, 8 steps) on 16 vCPUs (AMD EPYC), summing to 4.3 min.", "r²SCAN single point, 6 runs: from 40 s (15 atoms, 810 k-points) to 2.5 min (60 atoms, 45 k-points, cell with vacuum) on 16 vCPUs (AMD EPYC), summing to 8.1 min.", "Together these used 5.4 vCPU-hours.", "These runs were for 3 cuts of its faces together."]}}